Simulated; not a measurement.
{"formula": "Au4In2AlSn3", "space_group": "P3m1", "property": "orbital make-up of the electronic states", "method": {"name": "r²SCAN, with Löwdin's projections of the states", "program": "our DFT code", "known_error": "In our tests on 61 crystals, our DFT code and VASP agreed within 0.05 eV on a centre and 1 point on a share nine times in ten, but another choice of orbitals often changes a share by 10 to 60% of itself, and typically moves a centre by 0.1 eV, or by 0.3 for an early metal's d and 0.7 for a metal's p."}, "notes": ["Our DFT code projects the states on free atoms' orbitals, made orthogonal by Löwdin's method, and our own script averages over energy, so counts and shares are approximate.", "A shell's centre is the mean energy of the middle 80% of its filled states, over all its element's atoms, and its marks are the means around their 10% and 90% points. Its count includes its share of the bonds, so a formally empty shell has one too.", "Densities of states are of both spins, and are converged to about 5%, except beside narrow peaks and in dips. Those at the Fermi level are averaged over about 0.1 eV, so beside a steep edge they take in its tail.", "The rest of the states lies in shells that aren't named, such as most elements' outer s, or in no orbital, as between the atoms. Most metals' empty p shells aren't projected on, so their neighbours' counts and shares take in part of that weight.", "These states are calculated without spin–orbit coupling, which would split Au 5d, In 5p and Sn 5p."], "values": {"filled_shells": {"Au 5d": {"electrons_per_atom": 9.6, "centre_eV": -5.42, "lower_mark_eV": -6.6, "upper_mark_eV": -4.1}, "In 5s": {"electrons_per_atom": 1.3, "centre_eV": -5.67, "lower_mark_eV": -9.0, "upper_mark_eV": -1.2}, "In 5p": {"electrons_per_atom": 2.0, "centre_eV": -4.01, "lower_mark_eV": -8.6, "upper_mark_eV": -0.7}, "Al 3p": {"electrons_per_atom": 2.0, "centre_eV": -3.89, "lower_mark_eV": -8.3, "upper_mark_eV": -0.7}, "Sn 5s": {"electrons_per_atom": 1.6, "centre_eV": -7.09, "lower_mark_eV": -9.9, "upper_mark_eV": -1.9}, "Sn 5p": {"electrons_per_atom": 2.6, "centre_eV": -3.5, "lower_mark_eV": -7.3, "upper_mark_eV": -0.7}}, "states_at_the_fermi_level_per_eV_per_atom": 0.32, "mean_states_per_eV_per_atom_in_ranges_from_the_fermi_level": {"−1.5 to 0 eV": 0.36, "−0.3 to 0 eV": 0.32, "0 to 0.3 eV": 0.35, "0 to 1.5 eV": 0.34}, "shares_at_the_fermi_level_percent": {"Sn 5p": 34, "In 5p": 17, "Au 5d": 11, "Sn 5s": 9, "Al 3p": 9, "In 5s": 7, "the rest": 14}, "states_at_the_fermi_level_per_eV_per_atom_of_its_element": {"Au 5d": 0.086, "In 5s": 0.11, "In 5p": 0.26, "Al 3p": 0.27, "Sn 5s": 0.094, "Sn 5p": 0.35}}, "structure": {"cell": {"a": 4.467, "c": 13.203}, "sites": [["Au", "1a", 0, 0, 0], ["Au", "1a", 0, 0, 0.2193], ["Au", "1b", "1/3", "2/3", 0.4894], ["Au", "1b", "1/3", "2/3", 0.7047], ["In", "1a", 0, 0, 0.7787], ["In", "1b", "1/3", "2/3", 0.2863], ["Al", "1a", 0, 0, 0.4228], ["Sn", "1b", "1/3", "2/3", 0.9216], ["Sn", "1c", "2/3", "1/3", 0.1123], ["Sn", "1c", "2/3", "1/3", 0.5878]], "relaxed_in": "r²SCAN", "starting_structure": "a calculated one, made by putting other elements into a structure from the Materials Project or the Crystallography Open Database and relaxing it with the learned potential PET-OMat"}, "ground_state": {"method": "r²SCAN", "program": "our DFT code", "energy_above_hull_meV_per_atom": 39, "magnetic_order": "none"}, "notes_on_the_results": {"notes": ["Energies are from the Fermi level, and states are counted down to −12 eV, or −17 for In 5s, In 5p, Al 3p, Sn 5s and Sn 5p. A shell may have gaps between its marks, so its centre is a mean and needn't be a level. Weight in a distant band can pull a mark far out, and the centre too.", "Within 1.5 eV of the Fermi level the density of states, per eV and atom and averaged over about 0.1 eV, is highest (0.43) at −1.30 eV. Within 1.5 eV of the Fermi level it is lowest (0.29) at −0.05 eV."]}, "run_times": {"this_property": ["Our DFT code, r²SCAN single point with density of states (10 atoms, 243 k-points, 1,445-point k-mesh for the density of states): 34 s on 16 vCPUs (AMD EPYC)."]}}